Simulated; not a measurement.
{"series": "Ions by the loss of NSi2H6 from MCl2(NSi2H6), in the gas", "what_changes": "the central atom, M", "about": "These values are gathered from the members' own records, and the series may have further members that aren't given here. A pair of members is compared in the methods that have both. The methods disagree on it if two put it in opposite orders, each by more than any stated margin, and it's otherwise too close to tell if one is within that margin. Signs are counted likewise. A percentage is null where the mean size is within the margin. Agreement between methods doesn't show that they're right.", "quantities": [{"quantity": "the threshold at 0 K of dissociative attachment, with the electron on what is lost, in eV", "methods_and_checks": ["A threshold is the least energy that an electron has to bring for the parts at rest, with no barrier or resonance calculated, and a negative one means that the step gives out energy. Single points in PySCF, in a triple-zeta basis with diffuse functions (quadruple zeta for CCSD(T)), on ωB97X-D3(BJ) structures, with a shared spin–orbit shift and, unless the value is vertical, zero-point energy. A member may never have been made. Each ion has the lowest form that any start reached. Other isomers weren't searched for, and may lie lower. Thresholds of attachment aren't checked against measurements."], "members": [{"member": "e⁻ + BCl2(NSi2H6) → BCl2 + NSi2H6⁻", "ωB97M-V": 2.93, "PBE0-D3(BJ)": 2.8, "r²SCAN-D4": 2.56, "B2GP-PLYP-D3(BJ)": 2.91, "CCSD(T)": 2.84}, {"member": "e⁻ + AlCl2(NSi2H6) → AlCl2 + NSi2H6⁻", "ωB97M-V": 1.87, "PBE0-D3(BJ)": 1.72, "r²SCAN-D4": 1.62, "B2GP-PLYP-D3(BJ)": 1.93, "CCSD(T)": 1.85}, {"member": "e⁻ + GaCl2(NSi2H6) → GaCl2 + NSi2H6⁻", "ωB97M-V": 0.92, "PBE0-D3(BJ)": 0.9, "r²SCAN-D4": 0.79, "B2GP-PLYP-D3(BJ)": 1.12, "CCSD(T)": 1.07}, {"member": "e⁻ + InCl2(NSi2H6) → InCl2 + NSi2H6⁻", "ωB97M-V": 0.25, "PBE0-D3(BJ)": 0.19, "r²SCAN-D4": 0.06, "B2GP-PLYP-D3(BJ)": 0.39, "CCSD(T)": 0.33}], "agreement": {"margin": 0.05, "all methods": {"on_each_member's_sign": {"agree": 4, "disagree": 0}, "on_each_pair's_order": {"agree": 6, "disagree": 0}}, "PBE0-D3(BJ) against ωB97M-V": {"on_each_member's_sign": {"agree": 4, "disagree": 0}, "on_each_pair's_order": {"agree": 6, "disagree": 0}, "mean_difference": -0.09, "mean_absolute_difference_as_percent_of_the_mean_size": 6.0, "mean_absolute_difference_in_changes_between_members_as_percent_of_their_mean_size": 5.1}, "r²SCAN-D4 against ωB97M-V": {"on_each_member's_sign": {"agree": 4, "disagree": 0}, "on_each_pair's_order": {"agree": 6, "disagree": 0}, "mean_difference": -0.235, "mean_absolute_difference_as_percent_of_the_mean_size": 15.7, "mean_absolute_difference_in_changes_between_members_as_percent_of_their_mean_size": 8.7}, "B2GP-PLYP-D3(BJ) against ωB97M-V": {"on_each_member's_sign": {"agree": 4, "disagree": 0}, "on_each_pair's_order": {"agree": 6, "disagree": 0}, "mean_difference": 0.095, "mean_absolute_difference_as_percent_of_the_mean_size": 7.0, "mean_absolute_difference_in_changes_between_members_as_percent_of_their_mean_size": 8.2}, "CCSD(T) against ωB97M-V": {"on_each_member's_sign": {"agree": 4, "disagree": 0}, "on_each_pair's_order": {"agree": 6, "disagree": 0}, "mean_difference": 0.03, "mean_absolute_difference_as_percent_of_the_mean_size": 5.7, "mean_absolute_difference_in_changes_between_members_as_percent_of_their_mean_size": 9.1}}}, {"quantity": "the threshold at 0 K of dissociative ionisation, in eV", "methods_and_checks": ["A threshold is the least energy that an electron has to bring for the parts at rest, with no barrier or resonance calculated, and a negative one means that the step gives out energy. Single points in PySCF, in a triple-zeta basis with diffuse functions (quadruple zeta for CCSD(T)), on ωB97X-D3(BJ) structures, with a shared spin–orbit shift and, unless the value is vertical, zero-point energy. A member may never have been made. Each ion has the lowest form that any start reached. Other isomers weren't searched for, and may lie lower. The check that follows covers only the members that are marked as within it. On 16 measured thresholds of dissociative ionisation (of halomethanes, three hydrides and three carbonyls), ωB97M-V is off by a mean of 0.25 eV (2.1%), which passes the limit of 3% that was set beforehand, as do its trends."], "members": [{"member": "e⁻ + BCl2(NSi2H6) → BCl2⁺ + NSi2H6 + 2 e⁻", "ωB97M-V": 13.11, "PBE0-D3(BJ)": 13.1, "r²SCAN-D4": 12.89, "B2GP-PLYP-D3(BJ)": 13.16, "CCSD(T)": 13.22}, {"member": "e⁻ + AlCl2(NSi2H6) → AlCl2⁺ + NSi2H6 + 2 e⁻", "ωB97M-V": 12.58, "PBE0-D3(BJ)": 12.52, "r²SCAN-D4": 12.43, "B2GP-PLYP-D3(BJ)": 12.68, "CCSD(T)": 12.71}, {"member": "e⁻ + GaCl2(NSi2H6) → GaCl2⁺ + NSi2H6 + 2 e⁻", "ωB97M-V": 12.02, "PBE0-D3(BJ)": 11.94, "r²SCAN-D4": 11.91, "B2GP-PLYP-D3(BJ)": 12.18, "CCSD(T)": 12.23}, {"member": "e⁻ + InCl2(NSi2H6) → InCl2⁺ + NSi2H6 + 2 e⁻", "ωB97M-V": 11.31, "PBE0-D3(BJ)": 11.19, "r²SCAN-D4": 11.15, "B2GP-PLYP-D3(BJ)": 11.47, "CCSD(T)": 11.48}], "agreement": {"margin": 0.05, "all methods": {"on_each_member's_sign": {"agree": 4, "disagree": 0}, "on_each_pair's_order": {"agree": 6, "disagree": 0}}, "PBE0-D3(BJ) against ωB97M-V": {"on_each_member's_sign": {"agree": 4, "disagree": 0}, "on_each_pair's_order": {"agree": 6, "disagree": 0}, "mean_difference": -0.0675, "mean_absolute_difference_as_percent_of_the_mean_size": 0.6, "mean_absolute_difference_in_changes_between_members_as_percent_of_their_mean_size": 5.9}, "r²SCAN-D4 against ωB97M-V": {"on_each_member's_sign": {"agree": 4, "disagree": 0}, "on_each_pair's_order": {"agree": 6, "disagree": 0}, "mean_difference": -0.16, "mean_absolute_difference_as_percent_of_the_mean_size": 1.3, "mean_absolute_difference_in_changes_between_members_as_percent_of_their_mean_size": 5.7}, "B2GP-PLYP-D3(BJ) against ωB97M-V": {"on_each_member's_sign": {"agree": 4, "disagree": 0}, "on_each_pair's_order": {"agree": 6, "disagree": 0}, "mean_difference": 0.118, "mean_absolute_difference_as_percent_of_the_mean_size": 1.0, "mean_absolute_difference_in_changes_between_members_as_percent_of_their_mean_size": 6.5}, "CCSD(T) against ωB97M-V": {"on_each_member's_sign": {"agree": 4, "disagree": 0}, "on_each_pair's_order": {"agree": 6, "disagree": 0}, "mean_difference": 0.155, "mean_absolute_difference_as_percent_of_the_mean_size": 1.3, "mean_absolute_difference_in_changes_between_members_as_percent_of_their_mean_size": 5.7}}}, {"quantity": "the threshold at 0 K of dissociative attachment, with the electron on what remains, in eV", "methods_and_checks": ["A threshold is the least energy that an electron has to bring for the parts at rest, with no barrier or resonance calculated, and a negative one means that the step gives out energy. Single points in PySCF, in a triple-zeta basis with diffuse functions (quadruple zeta for CCSD(T)), on ωB97X-D3(BJ) structures, with a shared spin–orbit shift and, unless the value is vertical, zero-point energy. A member may never have been made. Each ion has the lowest form that any start reached. Other isomers weren't searched for, and may lie lower. Thresholds of attachment aren't checked against measurements."], "members": [{"member": "e⁻ + BCl2(NSi2H6) → BCl2⁻ + NSi2H6", "ωB97M-V": 4.48, "PBE0-D3(BJ)": 4.5, "r²SCAN-D4": 4.32, "B2GP-PLYP-D3(BJ)": 4.63, "CCSD(T)": 4.45}, {"member": "e⁻ + AlCl2(NSi2H6) → AlCl2⁻ + NSi2H6", "ωB97M-V": 2.42, "PBE0-D3(BJ)": 2.35, "r²SCAN-D4": 2.39, "B2GP-PLYP-D3(BJ)": 2.62, "CCSD(T)": 2.54}, {"member": "e⁻ + GaCl2(NSi2H6) → GaCl2⁻ + NSi2H6", "ωB97M-V": 0.78, "PBE0-D3(BJ)": 0.78, "r²SCAN-D4": 0.7, "B2GP-PLYP-D3(BJ)": 1.04, "CCSD(T)": 1.01}, {"member": "e⁻ + InCl2(NSi2H6) → InCl2⁻ + NSi2H6", "ωB97M-V": -0.08, "PBE0-D3(BJ)": -0.16, "r²SCAN-D4": -0.28, "B2GP-PLYP-D3(BJ)": -0.01, "CCSD(T)": 0.01}], "agreement": {"margin": 0.05, "all methods": {"on_each_member's_sign": {"agree": 3, "disagree": 0, "too_close_to_tell": 1}, "on_each_pair's_order": {"agree": 6, "disagree": 0}}, "PBE0-D3(BJ) against ωB97M-V": {"on_each_member's_sign": {"agree": 4, "disagree": 0}, "on_each_pair's_order": {"agree": 6, "disagree": 0}, "mean_difference": -0.0325, "mean_absolute_difference_as_percent_of_the_mean_size": 2.2, "mean_absolute_difference_in_changes_between_members_as_percent_of_their_mean_size": 2.4}, "r²SCAN-D4 against ωB97M-V": {"on_each_member's_sign": {"agree": 4, "disagree": 0}, "on_each_pair's_order": {"agree": 6, "disagree": 0}, "mean_difference": -0.118, "mean_absolute_difference_as_percent_of_the_mean_size": 6.1, "mean_absolute_difference_in_changes_between_members_as_percent_of_their_mean_size": 3.9}, "B2GP-PLYP-D3(BJ) against ωB97M-V": {"on_each_member's_sign": {"agree": 3, "disagree": 0, "too_close_to_tell": 1}, "on_each_pair's_order": {"agree": 6, "disagree": 0}, "mean_difference": 0.17, "mean_absolute_difference_as_percent_of_the_mean_size": 8.8, "mean_absolute_difference_in_changes_between_members_as_percent_of_their_mean_size": 4.0}, "CCSD(T) against ωB97M-V": {"on_each_member's_sign": {"agree": 3, "disagree": 0, "too_close_to_tell": 1}, "on_each_pair's_order": {"agree": 6, "disagree": 0}, "mean_difference": 0.102, "mean_absolute_difference_as_percent_of_the_mean_size": 6.1, "mean_absolute_difference_in_changes_between_members_as_percent_of_their_mean_size": 5.3}}}]}